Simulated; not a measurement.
{"formula": "YMgGe", "space_group": "I4/mmm", "property": "relaxed structure and formation energy", "method": {"name": "r²SCAN", "program": "dft", "known_error": "On alloys and other crystals with few anions or none in our tests, it missed measured formation enthalpies by 0.05 eV per atom and volumes by 1.5% on average. Its competing phases and elements may have used one too. Put on one zero, their energies agreed within 0.13 meV per atom in nine of ten, but about one magnetic run in fifty ended in another state."}, "notes": ["A learned potential took the relaxation's first steps, and DFT finished it. No distortion of lower symmetry was looked for, except any that an order of spins or orbitals brings, so the crystal may be unstable against one.", "The hull is built from a list of measured and predicted phases of these elements, in the same method. Most of those were relaxed by a learned potential and then loosely by DFT, which in a few left the potential's cell as it was.", "In our tests the cohesive energies of 22 transition metals missed by 0.4 eV per atom on average, and a compound carries its elements' errors in proportion.", "The states at the Fermi level are averaged over about 0.1 eV.", "The formation energy is relative to hcp Y (ferromagnetic in r²SCAN, unlike the real metal; the moments lower that metal by about 40 meV per Y atom), hcp Mg and diamond Ge."], "values": {"formation_energy_eV_per_atom": -0.754, "energy_above_hull_meV_per_atom": 0, "cohesive_energy_eV_per_atom": 3.99, "band_gap_eV": 0.0, "states_at_fermi_level_per_eV_per_atom": 0.33, "unenhanced_sommerfeld_coefficient_mJ_per_K2_per_mol_of_atoms": 0.79, "density_g_per_cm3": 4.63, "volume_Å3_per_atom": 22.23, "magnetic_order": "none", "dimensions_of_bonding": 3, "is_polar": false, "nearest_neighbours_Å": {"Mg–Ge": 2.93, "Y–Ge": 2.98}, "neighbours": {"Y": "5 Ge (1 at 2.98 and 4 at 3.00 Å) and 4 Mg at 3.33 Å", "Mg": "4 Ge at 2.93 Å, 4 Mg at 2.96 Å and 4 Y at 3.33 Å", "Ge": "4 Mg at 2.93 Å and 5 Y (1 at 2.98 and 4 at 3.00 Å)"}, "shortest_distances_of_other_pairs_Å": {"Y–Y": 3.84}, "lowest_mixture_of_other_formulas": [{"formula": "Y2MgGe2", "space_group": "P4/mbm", "share_of_atoms": 0.833, "formation_energy_eV_per_atom": -0.88, "structure_is_from": "the Materials Project"}, {"formula": "Mg", "share_of_atoms": 0.167}], "energy_above_that_mixture_meV_per_atom": -21}, "structure": {"cell": {"a": 4.181, "c": 15.26}, "sites": [["Y", "4e", 0, 0, 0.1696], ["Mg", "4c", 0, 0.5, 0], ["Ge", "4e", 0, 0, 0.3652]], "relaxed_in": "r²SCAN", "before_relaxation": {"source": "a guess, made by putting other elements into another crystal's structure, and relaxing or resizing it with learned potentials", "space_group": "I4/mmm", "cell": {"a": 4.191, "c": 15.305}, "sites": [["Y", "4e", 0, 0, 0.1692], ["Mg", "4c", 0, 0.5, 0], ["Ge", "4e", 0, 0, 0.3659]]}}, "notes_on_the_results": {"notes": ["Another structure of this formula, one from Alexandria in space group Pnma, lies 50 meV per atom above the crystal.", "The relaxed crystal is itself among the listed phases, one built by analogy with a form of TbMgSn.", "No lower state came from starting with parallel spins."]}, "run_times": {"relaxation_and_ground_state": ["The learned potential PET-MAD, first guess at the structure, which DFT may not use (6 atoms): 11 s on 4 vCPUs (Intel Xeon).", "r²SCAN single point, 5 runs (6 atoms): from 8 s (243 k-points, light settings) to 15 s (800 k-points) on 4 vCPUs (AMD EPYC), summing to 53 s.", "r²SCAN relaxation (6 atoms, 400 k-points, 5 steps): 17 s on 4 vCPUs (AMD EPYC).", "r²SCAN single point with band energies (6 atoms, 400 k-points, bands at 172 k-points): 20 s on 4 vCPUs (AMD EPYC).", "Together these used 6.7 vCPU-minutes."]}}